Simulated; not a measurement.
{"formula": "ZrMn2BC", "space_group": "Cmcm", "property": "magnetic ground state among collinear orders", "method": {"name": "r²SCAN", "program": "dft", "known_error": "On metals of V to Ni other than oxides and halides in our tests, it told rightly whether a magnet has a net moment or is an antiferromagnet in 82 of 96, made strong magnets' net moments 14% too large on average, and gave moments to 13 of 22 that have no magnetic order. Its competing phases and elements may have used any of our builds. Put on one zero, their energies agreed within 0.13 meV per atom in nine of ten, but about one magnetic run in fifty ended in another state."}, "notes": ["The moments are spins alone, and a site's is that within a sphere whose radius is about 0.4 of its atom's shortest bond.", "Plain r²SCAN's moments in the antiferromagnetic metals that we tested were about right where the measured ones are large, but 1 to 2 μB too high where those are about 2 μB or less. Plain r²SCAN also gives moments, small or large, to many metals that have no magnetic order."], "caution": "Some of these results are doubtful; see the notes after them.", "structure": {"cell": {"a": 3.312, "b": 10.147, "c": 6.618}, "sites": [["Zr", "4c", 0, 0.4555, 0.25], ["Mn", "8f", 0, 0.1778, 0.0643], ["B", "4c", 0, 0.7411, 0.25], ["C", "4a", 0, 0, 0]], "relaxed_in": "r²SCAN", "starting_structure": "a calculated one from the Alexandria database"}, "values": {"magnetic_order": "antiferromagnetic", "kind_of_order_is_decided_in_this_method": true, "net_moment_μB_per_formula_unit": 0.0, "site_moments_μB": {"Zr": [0.04, -0.04], "Mn": [1.74, -1.74], "B": [0.09, -0.09]}, "list_of_orders": [{"order": "the ground state's order (spins opposed in all of the Mn–Mn pairs at 2.39 Å, none at 2.44 Å and all at 3.67 Å)", "energy_meV_per_magnetic_atom": -57}, {"order": "spins opposed in half of the Mn–Mn pairs at 2.39 Å, half at 2.44 Å and half at 3.67 Å (0.2 to 1.9 μB on Mn)", "energy_meV_per_magnetic_atom": -32}, {"order": "spins opposed in all of the Mn–Mn pairs at 2.39 Å, all at 2.44 Å and all at 3.67 Å", "energy_meV_per_magnetic_atom": -21}, {"order": "spins opposed in all of the Mn–Mn pairs at 2.39 Å, none at 2.44 Å and none at 3.67 Å", "energy_meV_per_magnetic_atom": -4.5}, {"order": "parallel spins (1.3 μB on Mn)", "energy_meV_per_magnetic_atom": 0}]}, "ground_state": {"method": "r²SCAN", "program": "dft", "energy_above_hull_meV_per_atom": 122}, "notes_on_the_results": {"notes": ["By their coarse meshes of k-points, the list's energies can be several meV off.", "Spins are opposed in all of the Mn–Mn pairs at 2.37 Å and in none at 2.46 Å. The spins form alternating (010) layers, 1.5 to 3.6 Å apart.", "This is the lowest state found from 19 collinear starts. The list's distances and energies, per Mn, are from rougher runs with fewer k-points, on the structure relaxed from parallel spins. With the two compared states relaxed and with the full k-points, this state lies 67 meV per Mn below parallel spins. The list leaves out further states, from +2.1 up."]}}